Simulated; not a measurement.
{"material": "amorphous Ta₀.₇Si₀.₃O₁.₄₃N₀.₆₁ on InAlAs₂", "family": "amorphous insulators on silicon, germanium and other cubic channels", "design": {"channel": "InAlAs2", "host": "Ta", "guest": "Si", "share": 0.3, "nitrogen": 0.3}, "what": "one cell of amorphous Ta₀.₇Si₀.₃O₁.₄₃N₀.₆₁", "formula": "Ta24N20O50Si10", "method": "Quenched from the melt with the learned potential PET-MAD, which also gave the vibrations, and relaxed with its cell in r²SCAN (our DFT code). The gap with vibrations is from one snapshot, so its difference from the gap at rest is noisy. A gap is at Γ. It passes over one filled level for every 20 anions, and up to as many empty ones that are spread over fewer than ten atoms. The optical permittivity is from r²SCAN in VASP.", "check_against_measurements": {"summary": "This method failed its check, against internal photoemission from one group on 12 channels and photoemission from seven groups on silicon. Between channels, a change in the insulator's conduction edge over the channel's valence edge was 0.68 eV off (root mean square), where 0.5 was allowed and predicting no change gives 0.70. A change of insulator was 0.69 eV off for electrons, against 0.64, and 0.87 for holes, against 0.92. Without silica, both were about twice as far off as predicting no change. Against internal photoemission, the conduction edges of insulators other than silica lay 0.5 eV too low on silicon, on average, and 0.5 eV too high on germanium. Barriers for holes were 0.7 eV too high on average, and Al₂O₃'s and HfO₂'s on silicon 0.9 to 2.3 eV too high. Nine of the alloy channels weren't compared, SiGe among them. The channel's gap, which the barrier for electrons subtracts, is unchecked, as are the density, the permittivity and the bonds.", "properties": {}}, "caveats": ["By our own rule, a cell is partly crystallised if its cations' strongest Bragg peak is over half a perfect crystal's. Glassy ones have 0.15 to 0.4 of it, and some lie between.", "The hybrid's gaps of these glasses can miss those of real films by about 2 eV either way. Silica's is 9.9 eV against a measured 8.9 (Afanas'ev and Stesmans, 2000)."], "quench_ps": 14.1, "partly_crystallised": false, "density_g_cm3": 6.482, "optical_permittivity_zz": 4.446, "gap_ev": {"r2scan": 3.095, "hse06": 4.006, "dielectric_dependent_pbe0": 4.558, "dielectric_dependent_pbe0_with_vibrations": 4.383}, "cations": {"Si": {"anions_around": 4.0, "median_bond_angstrom": 1.678}, "Ta": {"anions_around": 5.708, "median_bond_angstrom": 2.003}}, "largest_force_left_ev_angstrom": 0.028, "structure_from_learned_potential": {"lattice_angstrom": [[11.249, 0.0, 0.0], [0.0, 11.249, 0.0], [0.0, 0.0, 11.249]], "sites_fractional": [["N", 0.3617, 0.913, 0.1303], ["Si", 0.2193, 0.4502, 0.5755], ["Ta", 0.6229, 0.8587, 0.7371], ["O", 0.1313, 0.0731, 0.5072], ["Si", 0.4642, 0.6715, 0.361], ["O", 0.3005, 0.3532, 0.4964], ["O", 0.6953, 0.9708, 0.614], ["Si", 0.2994, 0.2807, 0.3696], ["O", 0.2521, 0.5151, 0.2348], ["O", 0.9202, 0.7754, 0.4307], ["Ta", 0.879, 0.0858, 0.1901], ["O", 0.6659, 0.4786, 0.6251], ["N", 0.3104, 0.5036, 0.8893], ["O", 0.6318, 0.7494, 0.868], ["O", 0.4875, 0.0889, 0.2266], ["Ta", 0.4548, 0.2278, 0.1386], ["O", 0.4209, 0.3305, 0.724], ["O", 0.1231, 0.8411, 0.5292], ["Ta", 0.2914, 0.9617, 0.7427], ["O", 0.9297, 0.9126, 0.2025], ["O", 0.2732, 0.2694, 0.8749], ["Ta", 0.8441, 0.8517, 0.5657], ["N", 0.2956, 0.9801, 0.9205], ["O", 0.2594, 0.5658, 0.6579], ["N", 0.9269, 0.9974, 0.5905], ["O", 0.684, 0.4501, 0.2228], ["O", 0.5773, 0.9894, 0.9964], ["O", 0.6339, 0.7478, 0.1073], ["O", 0.9275, 0.4456, 0.0542], ["O", 0.0571, 0.547, 0.8789], ["Ta", 0.1672, 0.4195, 0.8694], ["Ta", 0.4408, 0.3689, 0.891], ["Ta", 0.2045, 0.0187, 0.0762], ["O", 0.7478, 0.1578, 0.5213], ["O", 0.4891, 0.6099, 0.7156], ["N", 0.4939, 0.2178, 0.957], ["O", 0.7293, 0.084, 0.2708], ["Ta", 0.1221, 0.1075, 0.3435], ["N", 0.8126, 0.0502, 0.0246], ["Ta", 0.6572, 0.6162, 0.2264], ["O", 0.8401, 0.7657, 0.963], ["O", 0.927, 0.0917, 0.8124], ["N", 0.1574, 0.2746, 0.3048], ["N", 0.8404, 0.5444, 0.7948], ["O", 0.4257, 0.4106, 0.0741], ["Ta", 0.7644, 0.3779, 0.0887], ["Si", 0.0764, 0.9666, 0.5867], ["O", 0.815, 0.2801, 0.7019], ["O", 0.7473, 0.8949, 0.4162], ["Ta", 0.432, 0.8926, 0.9771], ["Si", 0.137, 0.5431, 0.3194], ["O", 0.1262, 0.3502, 0.0226], ["Ta", 0.6801, 0.0413, 0.4245], ["Ta", 0.958, 0.7526, 0.2395], ["N", 0.9571, 0.7519, 0.661], ["Ta", 0.3712, 0.9742, 0.29], ["O", 0.4843, 0.9319, 0.7892], ["O", 0.3085, 0.1262, 0.6925], ["Ta", 0.5824, 0.6188, 0.5645], ["Ta", 0.0524, 0.6842, 0.5085], ["N", 0.6214, 0.6601, 0.3919], ["N", 0.4052, 0.3353, 0.2745], ["N", 0.5441, 0.795, 0.5948], ["N", 0.4703, 0.5948, 0.231], ["Ta", 0.8073, 0.1073, 0.6843], ["Si", 0.8688, 0.6285, 0.6709], ["O", 0.3011, 0.1585, 0.0994], ["O", 0.126, 0.9752, 0.7217], ["Si", 0.2921, 0.2611, 0.7279], ["O", 0.2715, 0.7885, 0.7504], ["O", 0.5145, 0.0016, 0.4453], ["Ta", 0.6487, 0.1382, 0.9619], ["Si", 0.3872, 0.4725, 0.2045], ["O", 0.7387, 0.7045, 0.6361], ["Si", 0.455, 0.8778, 0.5079], ["Ta", 0.9187, 0.5947, 0.9726], ["Ta", 0.7346, 0.4131, 0.7691], ["N", 0.1761, 0.3573, 0.6944], ["N", 0.1445, 0.5276, 0.4699], ["N", 0.7442, 0.5638, 0.0228], ["O", 0.6757, 0.117, 0.7981], ["Ta", 0.0448, 0.3229, 0.1661], ["O", 0.5857, 0.4404, 0.8532], ["N", 0.0919, 0.6883, 0.3266], ["Ta", 0.9051, 0.9623, 0.9165], ["N", 0.4121, 0.8163, 0.3725], ["N", 0.8783, 0.2656, 0.1688], ["O", 0.0323, 0.4661, 0.2544], ["O", 0.955, 0.0972, 0.3469], ["Si", 0.7043, 0.7085, 0.9867], ["O", 0.0055, 0.681, 0.0918], ["O", 0.6403, 0.245, 0.117], ["O", 0.3162, 0.1346, 0.3809], ["O", 0.3474, 0.9306, 0.5822], ["O", 0.4046, 0.7346, 0.9313], ["O", 0.0638, 0.1294, 0.144], ["O", 0.7923, 0.9106, 0.7871], ["Ta", 0.3465, 0.6446, 0.7863], ["O", 0.4296, 0.5967, 0.4826], ["O", 0.8209, 0.663, 0.2493], ["O", 0.9275, 0.5615, 0.558], ["O", 0.7496, 0.3099, 0.9293], ["O", 0.0597, 0.9542, 0.9876], ["N", 0.1969, 0.9768, 0.2554]]}, "structure_after_r2scan": {"lattice_angstrom": [[11.942, 0.346, -0.189], [0.346, 10.95, -0.107], [-0.189, -0.107, 11.187]], "sites_fractional": [["N", 0.4551, 0.8898, 0.1355], ["Si", 0.22, 0.4541, 0.5749], ["Ta", 0.6219, 0.8991, 0.7709], ["O", 0.1145, 0.0755, 0.4976], ["Si", 0.4731, 0.6902, 0.3675], ["O", 0.2907, 0.3498, 0.4941], ["O", 0.7157, 0.9607, 0.6394], ["Si", 0.3019, 0.2783, 0.3654], ["O", 0.255, 0.5259, 0.2447], ["O", 0.8999, 0.78, 0.4115], ["Ta", 0.8623, 0.0846, 0.1978], ["O", 0.6584, 0.4929, 0.6506], ["N", 0.3129, 0.5135, 0.8923], ["O", 0.6312, 0.7445, 0.8569], ["O", 0.5339, 0.0979, 0.2829], ["Ta", 0.4842, 0.2355, 0.1603], ["O", 0.415, 0.3161, 0.7365], ["O", 0.0972, 0.8436, 0.5249], ["Ta", 0.2748, 0.959, 0.7408], ["O", 0.9033, 0.9025, 0.1955], ["O", 0.2748, 0.276, 0.8862], ["Ta", 0.8311, 0.8575, 0.5497], ["N", 0.284, 0.9753, 0.9309], ["O", 0.2803, 0.5635, 0.6492], ["N", 0.9125, 0.0109, 0.5782], ["O", 0.6849, 0.443, 0.2084], ["O", 0.5929, 0.9683, 0.9564], ["O", 0.6271, 0.7068, 0.0943], ["O", 0.9257, 0.4267, 0.0389], ["O", 0.0548, 0.5551, 0.867], ["Ta", 0.1757, 0.4357, 0.877], ["Ta", 0.4396, 0.3677, 0.9004], ["Ta", 0.1718, 0.0034, 0.0522], ["O", 0.7074, 0.1703, 0.5327], ["O", 0.4869, 0.6202, 0.7201], ["N", 0.5023, 0.2158, 0.9745], ["O", 0.7589, 0.1075, 0.3105], ["Ta", 0.1564, 0.0915, 0.338], ["N", 0.802, 0.0523, 0.0317], ["Ta", 0.6505, 0.6106, 0.238], ["O", 0.8229, 0.7336, 0.9855], ["O", 0.9057, 0.0839, 0.813], ["N", 0.1715, 0.2607, 0.2875], ["N", 0.8465, 0.5509, 0.781], ["O", 0.4266, 0.4087, 0.089], ["Ta", 0.7727, 0.3629, 0.0832], ["Si", 0.0563, 0.9778, 0.5811], ["O", 0.7989, 0.2904, 0.7156], ["O", 0.7067, 0.9086, 0.4187], ["Ta", 0.4348, 0.8949, 0.9669], ["Si", 0.138, 0.5469, 0.3165], ["O", 0.1397, 0.3885, 0.0352], ["Ta", 0.6404, 0.062, 0.4216], ["Ta", 0.9352, 0.7359, 0.2226], ["N", 0.9385, 0.7583, 0.6482], ["Ta", 0.3974, 0.9791, 0.2585], ["O", 0.4588, 0.9441, 0.7924], ["O", 0.2914, 0.1253, 0.6964], ["Ta", 0.5827, 0.6437, 0.5831], ["Ta", 0.0335, 0.6866, 0.4965], ["N", 0.6201, 0.6666, 0.3972], ["N", 0.4077, 0.3397, 0.2907], ["N", 0.5529, 0.8193, 0.6207], ["N", 0.4673, 0.5989, 0.243], ["Ta", 0.796, 0.1214, 0.6739], ["Si", 0.8666, 0.6264, 0.6532], ["O", 0.3711, 0.1336, 0.1403], ["O", 0.1168, 0.9863, 0.7133], ["Si", 0.2889, 0.2636, 0.7379], ["O", 0.2528, 0.7864, 0.7629], ["O", 0.5114, 0.033, 0.5133], ["Ta", 0.6493, 0.1326, 0.9596], ["Si", 0.3857, 0.48, 0.2189], ["O", 0.7455, 0.6973, 0.6044], ["Si", 0.4569, 0.901, 0.529], ["Ta", 0.9165, 0.5787, 0.9559], ["Ta", 0.7265, 0.4332, 0.793], ["N", 0.1835, 0.3701, 0.6988], ["N", 0.1442, 0.5381, 0.4698], ["N", 0.744, 0.5253, 0.9706], ["O", 0.666, 0.1035, 0.7897], ["Ta", 0.0564, 0.3169, 0.153], ["O", 0.5706, 0.4339, 0.8618], ["N", 0.0694, 0.6882, 0.3174], ["Ta", 0.8924, 0.9615, 0.921], ["N", 0.4349, 0.8466, 0.382], ["N", 0.8955, 0.2582, 0.1616], ["O", 0.0467, 0.4597, 0.2503], ["O", 0.0125, 0.0828, 0.2704], ["Si", 0.6968, 0.6803, 0.9737], ["O", 0.9998, 0.6622, 0.084], ["O", 0.6586, 0.2275, 0.1251], ["O", 0.3212, 0.1275, 0.3852], ["O", 0.3361, 0.9133, 0.5901], ["O", 0.4102, 0.736, 0.9298], ["O", 0.1072, 0.1584, 0.0586], ["O", 0.7846, 0.8873, 0.8308], ["Ta", 0.348, 0.6452, 0.7823], ["O", 0.4407, 0.6281, 0.4924], ["O", 0.8101, 0.6412, 0.2347], ["O", 0.933, 0.5568, 0.5444], ["O", 0.7398, 0.2867, 0.931], ["O", 0.0446, 0.9229, 0.9918], ["N", 0.2264, 0.9717, 0.2187]]}, "run_times": ["r²SCAN and HSE06 on the channel's crystal in our DFT code (8 atoms): 322 s on 16 vCPUs (Intel Xeon).", "melt, quench and vibrations of the glass with PET-MAD, 6 runs (104 atoms): 2,142 to 2,829 s each on 4 vCPUs (AMD EPYC).", "r²SCAN relaxation of the glass in our DFT code, 6 runs (104 atoms): 184 to 1,040 s each on 16 vCPUs (AMD EPYC, Intel Xeon).", "levels of the glass in our DFT code, once with HSE06 and twice with dielectric-dependent PBE0, 6 runs (104 atoms): 223 to 390 s each on 16 vCPUs (AMD EPYC, Intel Xeon).", "melt and quench of the insulator on the channel with PET-MAD, 10 runs (242 atoms): 664 to 1,554 s each on 16 vCPUs (AMD EPYC, Intel Xeon).", "r²SCAN relaxation of the stack in our DFT code, 10 runs (242 atoms): 220 to 844 s each on 16 vCPUs (AMD EPYC, Intel Xeon)."]}